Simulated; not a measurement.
{"material": "amorphous SiO₂/largely crystalline HfO₂ with an oxide layer of 50% Ba and 50% V", "family": "dipole layers between amorphous silica and largely crystalline hafnia", "design": {"dopant": "Ba", "codopant": "V", "share": 50}, "added_cations_1e14_per_cm2": {"Ba": 3.63, "V": 3.63}, "method": "Learned potentials made this structure. NEP89 quenched the two films, and PET-MAD relaxed them, and then, with every mass set to 25 u, melted the middle of the stack at 5000 K, held it at 3200 K for 4.5 ps, cooled it to 1400 K in 9 ps and then to 100 K, and relaxed it. r²SCAN at 500 eV (PAW, Γ point, dipole correction) then relaxed it for up to 12 steps, towards 0.12 eV/Å. Atoms tagged 0 stayed where the potentials put them, and those tagged 2 moved as one body. The undoped stacks' and crystalline oxides' values were calculated beforehand in the DFT code, with the same PAW files. A threshold shift is the vacuum step of a blank, which is the same stack with a layer of HfO₂, less this stack's.", "check_against_measurements": "This method missed its check: for six elements, differences between mean shifts were 0.32 V off, where 0.25 was allowed and predicting no change gives 0.44. That supports a large change's direction, and not its size. The other quantities are unchecked. No measured shift was compared for Ba. No measured shift was compared for V.", "limits": "There is no silicon channel, gate metal or fixed charge, and the layer was put at the interface by hand. The potentials have no explicit long-range electrostatics. PET-MAD's energies favour large dipoles more than r²SCAN's do, so it probably exaggerates differences between layers. The slab's free faces can set its gap. The melt's height is fixed by an assumed volume for each oxide, which the added thickness mostly repeats.", "note": "This is one small glass. Its step scatters from glass to glass by 0.6 to 1.2 V, depending on the layer, so only the mean of many is a prediction. A state's shares are as the DFT code divides it among the atoms, and another division would give other shares.", "zero_of_the_shifts": "The blank only adds HfO₂ to HfO₂, which should shift nothing, yet its vacuum step lies 0.26 ± 0.05 V from that of the stack with no layer, for an unknown cause. So the zero of these shifts is unsure by about that much, and those from the blank were mostly more negative than the measured ones.", "threshold_shift_of_all_cells_V": {"mean": -0.621, "standard_error": 0.083, "cells": 127, "mean_from_the_stack_with_no_layer": -0.362}, "r2SCAN": {"vacuum_step_hafnia_less_silica_eV": -1.843, "slab_gap_eV": 2.452, "highest_filled_state_shares": {"O": 0.94, "Si": 0.05, "Hf": 0.0, "Ba": 0.01, "V": 0.0}, "lowest_empty_state_shares": {"O": 0.26, "Si": 0.0, "Hf": 0.07, "Ba": 0.0, "V": 0.67}, "threshold_shift_V": -0.018, "largest_force_left_eV_per_angstrom": 0.099, "dopants": {"Ba": {"effective_coordination_number": 5.77, "oxygen_bond_angstrom": 2.725, "share_of_its_oxygens_on_Si": 0.59, "share_of_its_oxygens_on_Hf": 0.27}, "V": {"effective_coordination_number": 3.61, "oxygen_bond_angstrom": 1.697, "share_of_its_oxygens_on_Si": 0.25, "share_of_its_oxygens_on_Hf": 0.38}}, "Si_O_Si_bridges": 42, "oxygens_on_one_Si": 12, "O_O_bonds": 0}, "structure_from_the_learned_potentials": {"cell_angstrom": [10.5, 10.5, 30.0], "elements": "O O O O Si O Si O O O O O Si O O Si Si Si O Si Si O O O Si O Si O O Si O O O Si O O O O O Si Si O O Si O O O O O Si Si O O O O O O Si Si O Si O O O Si Si O O Si O O Si O Hf Hf O O O O O O O O O O O O Hf O O Hf Hf O O O Hf Hf O O Hf O Hf Hf O Hf Hf Hf Hf O O Hf O Hf O O O O O O O O O O Hf O O O O Hf Hf Hf Hf O O O O Hf O Hf O O Hf O O O O Ba O O V O O V Ba O V O Ba Ba O O O V O O O", "tags": "0100111100100001010001101111000100100000111011001000101111110001101011012121122222111221122212221112111211211122221211112111212221121222222121111111111111111111111111", "positions_angstrom": [[7.958, 3.794, 7.739], [6.252, 8.623, 10.11], [5.118, 6.359, 5.439], [9.864, 5.05, 6.188], [2.906, 9.642, 9.675], [0.702, 3.165, 9.896], [3.169, 4.623, 10.897], [8.475, 3.463, 14.121], [9.252, 0.925, 7.89], [0.346, 1.408, 5.758], [4.622, 4.442, 11.629], [6.62, 9.999, 7.753], [1.799, 3.466, 8.702], [5.679, 4.941, 7.528], [5.818, 0.955, 5.58], [8.416, 0.483, 11.417], [1.825, 1.175, 6.435], [7.91, 1.946, 13.769], [1.164, 7.209, 6.646], [4.845, 2.131, 6.131], [5.746, 4.946, 5.895], [6.357, 3.542, 9.814], [7.168, 4.498, 12.195], [1.703, 10.051, 6.441], [0.622, 3.387, 11.502], [0.991, 9.833, 12.756], [6.849, 7.369, 10.995], [6.16, 6.07, 10.267], [5.318, 7.782, 7.769], [0.31, 5.913, 7.22], [3.46, 8.271, 6.094], [2.714, 6.123, 10.526], [8.858, 8.914, 8.92], [5.643, 9.071, 8.702], [2.967, 8.608, 10.948], [2.117, 8.838, 8.519], [7.311, 4.863, 5.43], [4.976, 3.59, 5.379], [1.847, 2.175, 7.723], [2.095, 8.552, 6.921], [9.566, 7.554, 9.557], [0.63, 2.042, 12.415], [9.815, 0.257, 10.518], [9.296, 1.217, 6.261], [8.387, 1.882, 12.212], [3.186, 3.791, 9.486], [4.357, 10.012, 9.02], [9.771, 6.56, 8.245], [8.457, 7.117, 10.658], [6.4, 3.652, 8.212], [5.002, 7.804, 6.169], [8.697, 2.614, 5.685], [0.471, 7.607, 10.446], [8.28, 0.032, 5.712], [2.184, 0.444, 10.271], [8.9, 5.96, 13.728], [7.958, 9.873, 12.433], [8.865, 0.025, 9.164], [8.649, 4.643, 12.954], [8.818, 1.05, 14.817], [6.719, 10.214, 6.116], [3.318, 1.574, 5.857], [5.481, 2.404, 7.641], [9.853, 4.284, 11.903], [3.352, 2.218, 17.542], [8.514, 4.124, 6.243], [2.056, 4.073, 11.939], [6.064, 8.851, 5.491], [6.128, 4.639, 10.967], [6.355, 1.754, 13.986], [1.253, 4.799, 7.952], [1.917, 7.366, 11.215], [6.245, 2.426, 22.798], [6.075, 7.597, 19.392], [7.71, 2.424, 24.19], [2.067, 1.268, 17.404], [9.725, 4.197, 20.893], [0.992, 5.926, 22.801], [0.992, 9.431, 22.797], [0.995, 2.43, 22.807], [8.968, 9.44, 22.6], [3.756, 7.68, 24.556], [4.882, 0.772, 20.909], [10.135, 0.589, 20.85], [6.45, 7.51, 12.504], [6.562, 4.172, 24.62], [3.719, 9.441, 22.601], [6.179, 0.445, 19.054], [2.38, 7.714, 20.804], [3.754, 4.178, 24.567], [5.132, 7.675, 23.091], [7.714, 5.923, 24.189], [3.615, 8.484, 14.454], [1.317, 7.679, 24.609], [8.97, 2.427, 22.608], [5.126, 0.677, 23.09], [3.668, 2.53, 20.501], [7.355, 2.989, 19.348], [7.593, 7.649, 20.826], [10.376, 0.679, 23.092], [2.093, 9.323, 18.862], [3.37, 5.098, 17.239], [3.412, 9.574, 20.436], [6.567, 7.674, 24.616], [3.532, 5.898, 20.491], [8.713, 9.386, 20.445], [7.714, 9.428, 24.186], [0.806, 0.47, 18.862], [7.64, 0.669, 20.467], [7.096, 0.886, 17.292], [2.464, 5.926, 24.186], [6.242, 9.426, 22.801], [2.463, 2.428, 24.195], [9.002, 4.178, 24.563], [2.212, 6.074, 18.811], [1.31, 0.676, 24.619], [0.01, 2.473, 19.103], [3.021, 3.419, 18.684], [7.316, 5.816, 19.093], [8.264, 4.146, 17.08], [9.001, 0.676, 24.565], [1.794, 7.063, 12.81], [4.798, 4.2, 20.932], [8.835, 6.051, 20.506], [6.559, 0.677, 24.615], [10.138, 7.654, 20.978], [3.752, 0.679, 24.563], [1.314, 4.18, 24.621], [10.379, 7.679, 23.088], [8.965, 2.297, 20.453], [0.978, 7.688, 19.371], [10.378, 4.176, 23.095], [10.197, 6.011, 19.033], [8.969, 5.929, 22.604], [9.006, 7.68, 24.557], [3.722, 5.924, 22.604], [2.463, 9.431, 24.185], [3.719, 2.431, 22.609], [5.126, 4.173, 23.095], [4.607, 6.29, 18.729], [6.243, 5.922, 22.804], [0.917, 4.324, 19.092], [4.909, 7.566, 21.0], [4.566, 1.616, 18.451], [7.546, 0.564, 9.995], [3.385, 5.908, 15.436], [9.48, 8.28, 13.771], [1.277, 7.754, 15.461], [3.103, 0.892, 12.826], [2.515, 7.286, 14.518], [4.866, 9.334, 19.072], [1.37, 4.44, 17.128], [7.062, 4.269, 18.129], [5.338, 9.792, 12.925], [7.311, 9.192, 18.91], [1.697, 0.609, 12.036], [2.349, 0.902, 20.298], [5.417, 4.059, 14.475], [0.512, 2.676, 15.471], [3.582, 3.117, 16.225], [10.111, 9.228, 18.998], [9.933, 0.675, 17.241], [8.475, 0.282, 16.421], [8.338, 9.199, 16.132], [2.157, 4.255, 20.75], [5.577, 4.402, 17.268]]}, "structure_after_r2SCAN": {"cell_angstrom": [10.5, 10.5, 30.0], "elements": "O O O O Si O Si O O O O O Si O O Si Si Si O Si Si O O O Si O Si O O Si O O O Si O O O O O Si Si O O Si O O O O O Si Si O O O O O O Si Si O Si O O O Si Si O O Si O O Si O Hf Hf O O O O O O O O O O O O Hf O O Hf Hf O O O Hf Hf O O Hf O Hf Hf O Hf Hf Hf Hf O O Hf O Hf O O O O O O O O O O Hf O O O O Hf Hf Hf Hf O O O O Hf O Hf O O Hf O O O O Ba O O V O O V Ba O V O Ba Ba O O O V O O O", "tags": "0100111100100001010001101111000100100000111011001000101111110001101011012121122222111221122212221112111211211122221211112111212221121222222121111111111111111111111111", "positions_angstrom": [[7.958, 3.794, 7.739], [6.264, 8.65, 10.109], [5.118, 6.359, 5.439], [9.864, 5.05, 6.188], [2.898, 9.668, 9.658], [0.696, 3.184, 9.89], [3.157, 4.667, 10.86], [8.399, 3.488, 14.034], [9.252, 0.925, 7.89], [0.346, 1.408, 5.758], [4.616, 4.524, 11.578], [6.62, 9.999, 7.753], [1.799, 3.466, 8.702], [5.679, 4.941, 7.528], [5.818, 0.955, 5.58], [8.363, 0.527, 11.354], [1.825, 1.175, 6.435], [7.768, 2.023, 13.608], [1.164, 7.209, 6.646], [4.845, 2.131, 6.131], [5.746, 4.946, 5.895], [6.345, 3.546, 9.812], [7.157, 4.576, 12.141], [1.703, 10.051, 6.441], [0.609, 3.437, 11.487], [0.955, 9.887, 12.735], [6.848, 7.384, 10.976], [6.182, 6.104, 10.194], [5.318, 7.782, 7.769], [0.31, 5.913, 7.22], [3.46, 8.271, 6.094], [2.704, 6.165, 10.486], [8.858, 8.914, 8.92], [5.643, 9.071, 8.702], [2.958, 8.648, 10.941], [2.117, 8.838, 8.519], [7.311, 4.863, 5.43], [4.976, 3.59, 5.379], [1.847, 2.175, 7.723], [2.095, 8.552, 6.921], [9.559, 7.559, 9.545], [0.591, 2.092, 12.393], [9.781, 0.267, 10.508], [9.296, 1.217, 6.261], [8.31, 1.957, 12.08], [3.186, 3.803, 9.475], [4.357, 10.012, 9.02], [9.771, 6.56, 8.245], [8.464, 7.142, 10.671], [6.4, 3.652, 8.212], [5.002, 7.804, 6.169], [8.697, 2.614, 5.685], [0.465, 7.643, 10.414], [8.28, 0.032, 5.712], [2.157, 0.467, 10.233], [8.888, 5.992, 13.73], [7.89, 9.934, 12.378], [8.85, 0.022, 9.145], [8.621, 4.704, 12.922], [8.619, 1.055, 14.631], [6.719, 10.214, 6.116], [3.318, 1.574, 5.857], [5.481, 2.404, 7.641], [9.852, 4.345, 11.894], [3.107, 2.296, 17.272], [8.514, 4.124, 6.243], [2.05, 4.116, 11.908], [6.064, 8.851, 5.491], [6.123, 4.686, 10.914], [6.208, 1.866, 13.78], [1.253, 4.799, 7.952], [1.904, 7.406, 11.17], [5.929, 2.52, 22.524], [5.807, 7.681, 19.134], [7.394, 2.517, 23.917], [1.818, 1.35, 17.151], [9.436, 4.294, 20.627], [0.676, 6.02, 22.528], [0.676, 9.524, 22.524], [0.678, 2.523, 22.534], [8.652, 9.533, 22.326], [3.44, 7.774, 24.283], [4.605, 0.85, 20.641], [9.854, 0.684, 20.589], [6.411, 7.508, 12.475], [6.246, 4.265, 24.346], [3.403, 9.534, 22.328], [5.912, 0.517, 18.784], [2.087, 7.803, 20.529], [3.438, 4.272, 24.294], [4.816, 7.768, 22.818], [7.398, 6.017, 23.916], [3.549, 8.62, 14.381], [1.001, 7.773, 24.336], [8.654, 2.521, 22.335], [4.81, 0.77, 22.816], [3.391, 2.618, 20.228], [7.095, 3.07, 19.074], [7.309, 7.736, 20.563], [10.06, 0.773, 22.819], [1.837, 9.416, 18.595], [3.141, 5.176, 17.003], [3.146, 9.658, 20.16], [6.251, 7.768, 24.342], [3.25, 5.984, 20.225], [8.438, 9.473, 20.173], [7.398, 9.522, 23.913], [0.549, 0.56, 18.613], [7.376, 0.76, 20.178], [6.827, 0.93, 17.013], [2.148, 6.02, 23.913], [5.925, 9.519, 22.528], [2.147, 2.521, 23.922], [8.686, 4.272, 24.29], [1.956, 6.156, 18.546], [0.994, 0.77, 24.345], [-0.252, 2.568, 18.846], [2.757, 3.488, 18.416], [7.057, 5.902, 18.832], [7.995, 4.256, 16.817], [8.685, 0.769, 24.291], [1.733, 7.128, 12.76], [4.52, 4.288, 20.666], [8.569, 6.146, 20.232], [6.243, 0.77, 24.342], [9.854, 7.744, 20.7], [3.436, 0.773, 24.29], [0.998, 4.274, 24.348], [10.063, 7.773, 22.814], [8.698, 2.393, 20.181], [0.713, 7.778, 19.084], [10.062, 4.27, 22.822], [9.93, 6.104, 18.76], [8.653, 6.023, 22.33], [8.69, 7.774, 24.284], [3.406, 6.018, 22.33], [2.147, 9.525, 23.912], [3.403, 2.525, 22.336], [4.81, 4.266, 22.821], [4.355, 6.355, 18.478], [5.927, 6.016, 22.531], [0.648, 4.42, 18.793], [4.615, 7.666, 20.727], [4.316, 1.702, 18.189], [7.517, 0.58, 9.93], [3.269, 6.011, 15.229], [9.431, 8.321, 13.666], [1.201, 7.892, 15.409], [3.06, 0.946, 12.779], [2.43, 7.44, 14.438], [4.598, 9.414, 18.801], [1.128, 4.53, 16.855], [6.806, 4.36, 17.88], [5.286, 9.84, 12.826], [7.048, 9.27, 18.641], [1.659, 0.652, 11.995], [2.082, 0.993, 20.046], [5.302, 4.173, 14.32], [0.334, 2.701, 15.243], [3.345, 3.2, 15.966], [9.85, 9.323, 18.745], [9.684, 0.758, 17.027], [8.24, 0.311, 16.212], [8.138, 9.223, 15.922], [1.882, 4.346, 20.468], [5.32, 4.475, 17.03]]}, "run_times": ["melt and quench of 2 cells with the learned potential PET-MAD, 64 runs (166 atoms): 2,913 to 5,235 s each on 4 vCPUs (AMD EPYC, Intel Xeon).", "r²SCAN relaxation, 128 runs (166 atoms): 122 to 1,188 s each on 16 vCPUs (AMD EPYC, Intel Xeon).", "HSE06 single point, 4 runs (166 atoms): 581 to 1,053 s each on 16 vCPUs (AMD EPYC)."]}